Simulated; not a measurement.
{"formula": "Ba2RhTeO6", "space_group": "R-3m", "property": "Seebeck coefficient against doping and temperature", "of": {"carriers": "electrons"}, "method": {"name": "Boltzmann equation at a constant relaxation time, on r²SCAN's bands with spin–orbit coupling", "program": "The DFT code and BoltzTraP2 26.3.1", "known_error": "In our tests on 18 doped crystals with gaps under 1 eV in r²SCAN, it missed 76 measured coefficients by 24 μV/K in the median, and nine in ten by under 100. Our checks add no k-points between the lines that a note describes, so a value can occasionally be off by several times what they show, above all where many bands cross near an edge, as in a supercell."}, "notes": ["Each mass is that of one parabolic band with as many electrons and the same conductivity or Seebeck coefficient. Those are of the electrons alone, and count the undoped crystal's own among them.", "The values without an axis are for grains of all orientations side by side.", "While one sign of carrier conducts, the coefficient depends on how the relaxation time changes with energy, and not on its length. The second set of values has scattering in proportion to the density of states, which in doped crystals missed measurements by more, nearly always falling short, and sometimes had the wrong sign.", "The highest power factor is sought among the dopings of 10¹⁷ to 10²¹ per cm³ that give the coefficient the carriers' own sign, and leave the Fermi level within 0.5 eV of the gap.", "Doping only moves the Fermi level in the static crystal's bands, which is crude at 10²¹ per cm³. Phonon drag and polarons are left out, and whether the crystal can be so doped or so heated isn't calculated."], "caution": "Some of these results are doubtful; see the notes after them.", "values": {"net_doping_per_cm3": [1e+18, 1e+19, 1e+20, 1e+21], "seebeck_coefficient_microvolt_per_K": {"300 K": [-676, -478, -283, -100], "600 K": [-717, -543, -345, -149], "900 K": [284, -432, -382, -188]}, "seebeck_coefficient_with_scattering_by_density_of_states_microvolt_per_K": {"300 K": [-605, -408, -217, -64], "600 K": [-293, -500, -308, -125], "900 K": [491, 324, -333, -179]}, "seebeck_coefficient_by_axis_microvolt_per_K": {"a": {"300 K": [-679, -481, -287, -109], "600 K": [-716, -554, -356, -162], "900 K": [350, -393, -396, -204]}, "c": {"300 K": [-672, -474, -278, -84], "600 K": [-719, -524, -325, -123], "900 K": [-353, -532, -352, -150]}}, "conductivity_over_relaxation_time_1e18_per_ohm_m_s": {"300 K": [0.014, 0.14, 1.3, 10], "600 K": [0.009, 0.088, 0.86, 7.3], "900 K": [0.059, 0.076, 0.65, 5.7]}, "conductivity_over_relaxation_time_by_axis_1e18_per_ohm_m_s": {"a": {"300 K": [0.012, 0.12, 1.2, 9.8], "600 K": [0.0087, 0.085, 0.84, 7.3], "900 K": [0.08, 0.081, 0.67, 6.1]}, "c": {"300 K": [0.016, 0.16, 1.5, 12], "600 K": [0.0094, 0.093, 0.91, 7.2], "900 K": [0.017, 0.064, 0.61, 5.0]}}, "undoped_seebeck_coefficient_microvolt_per_K": {"600 K": 535, "900 K": 379}, "undoped_seebeck_coefficient_with_scattering_by_density_of_states_microvolt_per_K": {"600 K": 698, "900 K": 467}, "undoped_seebeck_coefficient_by_axis_microvolt_per_K": {"a": {"600 K": 604, "900 K": 419}, "c": {"600 K": -202, "900 K": -184}}, "undoped_conductivity_over_relaxation_time_1e18_per_ohm_m_s": {"600 K": 0.0031, "900 K": 0.076}, "undoped_conductivity_over_relaxation_time_by_axis_1e18_per_ohm_m_s": {"a": {"600 K": 0.0042, "900 K": 0.11}, "c": {"600 K": 0.00079, "900 K": 0.015}}, "undoped_carriers_of_each_sign_per_cm3": {"600 K": 4.6e+16, "900 K": 1.3e+18}, "fermi_level_above_the_conduction_band_bottom_eV": {"300 K": [-0.14, -0.08, -0.02, 0.06], "600 K": [-0.34, -0.23, -0.1, 0.03], "900 K": [-0.52, -0.39, -0.21, -0.01]}, "conductivity_mass_in_electron_masses": {"300 K": [2.1, 2.1, 2.1, 2.7], "600 K": [3.2, 3.2, 3.3, 3.9], "900 K": [4.3, 4.3, 4.3, 4.9]}, "seebeck_mass_in_electron_masses": {"300 K": [4.1, 4.1, 4.1, 3.6], "600 K": [3.4, 3.4, 3.4, 3.0], "900 K": [3.1, 3.1, 3.1, 2.9]}, "highest_power_factor_over_relaxation_time_1e10_W_per_m_K2_s": {"300 K": 14, "600 K": 17, "900 K": 20}, "doping_at_that_power_factor_per_cm3": {"300 K": 4e+20, "600 K": 6e+20, "900 K": 1e+21}, "seebeck_coefficient_at_that_power_factor_microvolt_per_K": {"300 K": -175, "600 K": -191, "900 K": -191}, "gap_of_these_bands_eV": 0.84}, "structure": {"cell": {"a": 5.84, "c": 30.12}, "sites": [["Ba", "6c", 0, 0, 0.1207], ["Ba", "6c", 0, 0, 0.2915], ["Rh", "6c", 0, 0, 0.411], ["Te", "3a", 0, 0, 0], ["Te", "3b", 0, 0, 0.5], ["O", "18h", 0.152, 0.848, 0.4604], ["O", "18h", 0.1667, 0.8333, 0.0398]], "relaxed_in": "r²SCAN", "starting_structure": "a calculated one from the Alexandria database"}, "ground_state": {"method": "r²SCAN", "program": "dft", "energy_above_hull_meV_per_atom": 87, "magnetic_order": "none"}, "notes_on_the_results": {"notes": ["The undoped crystal's own electrons and holes change the coefficient by 10 μV/K or more up to 10¹⁸ per cm³ at 600 K and up to 10¹⁹ at 900 K, and the second set's often at heavier doping and lower temperature too. Those values, of which some even have their sign reversed, hang on the gap, and on giving electrons and holes the same relaxation time. r²SCAN usually makes a gap too narrow. HSE06 gives these bands a gap of 1.47 eV.", "The bands have a gap of 0.84 eV, against a gap of 0.84 eV without spin–orbit coupling.", "Within 0.3 eV of their bottom, the conduction bands have minima at the zone-boundary point k = (0, 0.5, 1) (3 valleys), at Γ (one valley, 0.14 eV higher), at the zone-boundary point k = (0, 0.5, 1) (3 valleys, 0.22 eV higher) and at Γ (one valley, 0.24 eV higher). Here k is in the reciprocal axes of the conventional cell. Valleys with a barrier of under 15 meV between them count as one. Where two bands cross, the interpolation can make the crossing look like a valley.", "The sums count the calculated bands' states within 1.2 eV of the band edges, with BoltzTraP2's limit on the Fermi function's argument (fd._FD_XMAX) set to 60. For the second set, our script finds the mean squared velocity at each energy in bins of 0.005 meV, on up to eight randomly shifted k-meshes.", "BoltzTraP2 interpolated the bands from 278 k-points that symmetry leaves distinct, and misses further points near the edges by about 2 meV. The crystal's lattice planes lie up to 10.0 Å apart, so each k-point near a band edge was put on a line of 16 across the zone, at right angles to those planes. As a check, the sums were repeated with lines of half as many, and with a Fourier series that is smoother from one line to the next, each time with other random shifts. That changes the given tables of Seebeck coefficients and conductivities by 1% or less, with a coefficient's size taken as at least 86 μV/K and at most 500.", "The undoped values hang on the gap, and the coefficient above all on the assumption that electrons and holes have the same relaxation time. At 600 K they hold only for a perfect crystal, since a real one's defects can outnumber so few carriers. At 300 K so few carriers cross the gap that they aren't given.", "The remaining notes are on the crystal's structure and ground state.", "In our tests on compounds of Rh, Ir, Pd, Pt or Au with oxygen or a halogen, so narrow a gap in r²SCAN was typically 45 to 65% narrower than HSE06's, which may itself be too wide."]}, "run_times": {"this_property": ["r²SCAN+SOC single point with band energies, 3 runs (20 atoms, 64 k-points): from 20 s (bands at 13 k-points) to 59 s (bands at 95 k-points) on 16 vCPUs (Intel Xeon), summing to 1.7 min.", "r²SCAN+SOC single point with band energies (20 atoms, 64 k-points, bands at 188 k-points): 94 s on 16 vCPUs (Intel Xeon).", "BoltzTraP2, band interpolation and Boltzmann transport, 3 runs (20 atoms, 9 bands): from 9 s (154 irreducible k-points) to 10 s (278 irreducible k-points) on 4 vCPUs (Intel Xeon), summing to 29 s.", "BoltzTraP2, band interpolation and search for valleys (20 atoms, 9 bands, 96 irreducible k-points): 2 s on 4 vCPUs (AMD EPYC).", "Together these used 54 vCPU-minutes."]}}